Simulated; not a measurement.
{"formula": "BaMn2P2", "space_group": "I4/mmm", "property": "the elastic constants, and the bulk, shear and Young's moduli", "method": {"name": "small strains, starting from the crystal as relaxed in SCAN", "program": "VASP 6.6.1", "run_in": "SCAN", "as_run": ["VASP strained the relaxed crystal, in SCAN."], "in_general": "The cell is strained slightly along each independent direction, its atoms are relaxed, and the elastic constants are read from the stresses, in the ground state's own method and magnetic order. The moduli are Hill's means for a dense polycrystal at 0 K. They say how a perfect crystal gives at first, and nothing of when it yields or breaks. Our DFT code, VASP or ABINIT gives the forces and stresses, and our own scripts fit the constants to them. Outside our DFT code they also relax the atoms, and they correct VASP's stress for its cutoff."}, "notes": ["VASP strained the relaxed crystal, in SCAN."], "structure": {"cell": {"a": 4.017, "c": 13.04}, "sites": [["Ba", "2a", 0, 0, 0], ["Mn", "4d", 0, 0.5, 0.25], ["P", "4e", 0, 0, 0.3543]], "relaxed_in": "SCAN", "starting_structure": "a measured one from the Crystallography Open Database"}, "values": {"bulk_modulus_in_GPa": 56, "shear_modulus_in_GPa": 37, "Young's_modulus_in_GPa": 92}, "notes_on_the_results": {"notes": ["Elastic constants in GPa (atoms relaxed under strains of about 1%, x along a and y in the plane of a and b): C₁₁ = 130, C₁₂ = 13.8, C₁₃ = 31.9, C₃₃ = 93.4, C₄₄ = 29.5, C₆₆ = 42.1.", "A polycrystal, by Hill's mean: bulk modulus 56.2 GPa, shear modulus 37.3 GPa, Young's modulus 91.6 GPa, Poisson's ratio 0.23."]}, "run_times": {"this_calculation": ["The learned potential PET-OMat, finite-difference Hessian to precondition DFT's relaxation, 5 runs (5 atoms): 8 to 13 s each on 4 vCPUs (AMD EPYC), summing to 49 s.", "VASP, SCAN relaxation in a fixed cell for the elastic constants, 5 runs (5 atoms, 17×17×17 k-mesh, spin-polarised): from 14 min (3 steps) to 88 min (5 steps) on 32 vCPUs, summing to 4.1 h.", "Together these used 131 vCPU-hours."]}}